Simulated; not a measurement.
{"material": "amorphous SiO₂/largely crystalline HfO₂ with an oxide layer of 75% Zr and 25% Nd", "family": "dipole layers between amorphous silica and largely crystalline hafnia", "design": {"dopant": "Zr", "codopant": "Nd", "share": 25}, "added_cations_1e14_per_cm2": {"Nd": 1.81, "Zr": 5.44}, "method": "Learned potentials made this structure. NEP89 quenched the two films, and PET-MAD relaxed them, and then, with every mass set to 25 u, melted the middle of the stack at 5000 K, held it at 3200 K for 4.5 ps, cooled it to 1400 K in 9 ps and then to 100 K, and relaxed it. r²SCAN in our DFT code at 500 eV (PAW, Γ point, dipole correction) then relaxed it for up to 12 steps, towards 0.12 eV/Å. Atoms tagged 0 stayed where the potentials put them, and those tagged 2 moved as one body. The undoped stacks' and crystalline oxides' values were calculated beforehand in our DFT code, with the same PAW files. A threshold shift is the vacuum step of a blank, which is the same stack with a layer of HfO₂, less this stack's. The learned potential is poor for open 4f shells, so it melted La in place of Nd, and only the DFT relaxation tells the two apart. There Nd is trivalent, with its 4f electrons held in the core, so their levels are left out of the gap.", "check_against_measurements": "This method missed its check: for six elements, differences between mean shifts were 0.32 V off, where 0.25 was allowed and predicting no change gives 0.44. That supports a large change's direction, and not its size. The other quantities are unchecked. No measured shift was compared for Nd. No measured shift was compared for Zr.", "limits": "There is no silicon channel, gate metal or fixed charge, and the layer was put at the interface by hand. The potentials have no explicit long-range electrostatics. PET-MAD's energies favour large dipoles more than r²SCAN's do, so it probably exaggerates differences between layers. The slab's free faces can set its gap. The melt's height is fixed by an assumed volume for each oxide, which the added thickness mostly repeats.", "note": "This is one small glass. Its step scatters from glass to glass by 0.6 to 1.2 V, depending on the layer, so only the mean of many is a prediction. A state's shares are as our DFT code divides it among the atoms, and another division would give other shares.", "caution": "Some of these results are doubtful; see the notes after them.", "zero_of_the_shifts": "The blank only adds HfO₂ to HfO₂, which should shift nothing, yet its vacuum step lies 0.26 ± 0.05 V from that of the stack with no layer, for an unknown cause. So the zero of these shifts is unsure by about that much, and those from the blank were mostly more negative than the measured ones. This layer's mean shift is negative from the blank and positive from the stack with no layer, so the calculation doesn't show which way it moves a threshold.", "threshold_shift_of_all_cells_V": {"mean": -0.208, "standard_error": 0.073, "cells": 128, "mean_from_the_stack_with_no_layer": 0.056}, "r2SCAN": {"vacuum_step_hafnia_less_silica_eV": -1.676, "slab_gap_eV": 4.013, "highest_filled_state_shares": {"O": 0.94, "Si": 0.0, "Hf": 0.04, "Zr": 0.01, "Nd": 0.0}, "lowest_empty_state_shares": {"O": 0.39, "Si": 0.0, "Hf": 0.61, "Zr": 0.0, "Nd": 0.0}, "threshold_shift_V": 0.151, "largest_force_left_eV_per_angstrom": 0.112, "dopants": {"Nd": {"effective_coordination_number": 5.41, "oxygen_bond_angstrom": 2.388, "share_of_its_oxygens_on_Si": 0.45, "share_of_its_oxygens_on_Hf": 0.36}, "Zr": {"effective_coordination_number": 5.09, "oxygen_bond_angstrom": 2.066, "share_of_its_oxygens_on_Si": 0.29, "share_of_its_oxygens_on_Hf": 0.54}}, "Si_O_Si_bridges": 40, "oxygens_on_one_Si": 16, "O_O_bonds": 0}, "structure_from_the_learned_potentials": {"cell_angstrom": [10.5, 10.5, 29.0], "elements": "O Si Si O O O Si O O O O Si O Si Si O Si Si O O O Si Si O O O O O O O O O Si O O O Si Si O O O Si O O O O Si O Si O Si O O O O Si O O Si Si O O Si Si O O Si O Si O O O Hf O O Hf O O Hf O O O Hf Hf Hf O O Hf O O Hf O O Hf O O O Hf O O O O O O Hf Hf O O O O O O O O O O O Hf Hf O O O O O O Hf Hf O O Hf O O Hf Hf Hf O O O O Hf O Hf Hf Hf Zr O O Nd Zr O Zr O O O Zr O Nd O O O Zr O O O O Zr O", "tags": "11011110011110101111101110110111100101000000001100000110011111001001000012212211222112212211122211111112211121121222122111212212221122222111122111111111111111111111111", "positions_angstrom": [[1.524, 2.572, 9.561], [1.798, 8.051, 9.266], [0.545, 3.571, 8.731], [2.523, 4.21, 11.496], [10.26, 4.348, 9.914], [7.459, 2.784, 12.015], [4.133, 0.398, 11.882], [4.433, 6.752, 5.144], [5.133, 9.379, 5.64], [7.328, 10.142, 9.539], [4.85, 5.486, 9.375], [9.629, 5.578, 10.78], [2.163, 0.814, 14.656], [8.955, 9.348, 6.78], [3.664, 8.173, 11.437], [5.259, 4.156, 5.2], [1.938, 5.577, 12.255], [0.434, 8.036, 19.068], [8.738, 5.843, 18.097], [4.943, 10.401, 10.558], [0.296, 1.065, 20.125], [8.358, 6.497, 8.034], [10.194, 9.018, 11.353], [4.88, 1.051, 13.177], [3.156, 1.643, 11.45], [4.256, 7.725, 7.581], [8.966, 6.502, 9.559], [5.747, 4.07, 14.256], [6.817, 6.023, 7.958], [5.204, 7.715, 11.281], [7.0, 6.798, 13.804], [2.833, 6.898, 11.982], [5.892, 0.413, 9.364], [9.848, 2.943, 7.757], [9.446, 10.3, 7.994], [0.425, 9.485, 12.689], [4.066, 5.213, 5.578], [1.929, 2.701, 11.142], [5.896, 3.523, 7.61], [5.955, 1.586, 5.685], [10.474, 4.151, 5.467], [6.244, 3.152, 6.064], [1.408, 8.662, 7.818], [2.59, 8.597, 5.577], [10.284, 9.016, 5.855], [8.441, 7.936, 7.354], [7.352, 2.706, 10.409], [8.775, 8.31, 11.637], [6.064, 0.06, 6.298], [7.864, 3.404, 5.878], [1.165, 8.214, 6.284], [2.559, 4.74, 5.13], [1.379, 4.453, 7.634], [6.035, 1.957, 9.821], [3.5, 9.488, 12.411], [1.242, 4.994, 6.082], [0.971, 6.608, 6.113], [2.4, 6.538, 9.04], [7.698, 7.168, 15.237], [8.827, 0.323, 9.411], [3.038, 8.738, 10.029], [7.163, 4.197, 9.792], [9.262, 3.897, 6.542], [3.867, 6.323, 8.371], [9.83, 10.43, 10.595], [5.434, 0.229, 7.798], [4.122, 8.143, 5.983], [0.539, 8.155, 10.252], [6.134, 4.733, 8.672], [9.126, 5.378, 7.184], [7.634, 10.082, 6.141], [3.843, 5.244, 7.177], [2.135, 9.919, 16.064], [5.584, 7.624, 22.053], [5.583, 10.348, 21.86], [8.826, 9.618, 16.407], [9.084, 7.624, 22.052], [7.336, 5.138, 23.814], [2.258, 5.723, 15.844], [0.542, 4.937, 16.342], [9.086, 10.347, 21.86], [0.333, 2.697, 23.864], [9.084, 3.845, 23.441], [9.136, 4.665, 19.714], [7.32, 2.293, 18.329], [3.833, 5.139, 23.814], [9.082, 2.374, 22.052], [4.055, 7.605, 17.265], [3.833, 7.947, 23.866], [7.333, 2.696, 23.87], [9.06, 10.262, 19.767], [1.798, 8.735, 18.432], [2.444, 0.649, 17.723], [9.085, 9.094, 23.443], [0.334, 7.946, 23.866], [0.335, 10.389, 23.817], [2.719, 6.104, 17.891], [2.122, 4.999, 19.589], [5.781, 6.122, 18.029], [5.402, 3.573, 18.21], [7.253, 6.238, 20.221], [0.279, 9.11, 20.279], [0.468, 6.575, 19.767], [0.333, 5.139, 23.814], [2.084, 3.844, 23.441], [7.382, 7.356, 18.505], [3.896, 5.906, 20.264], [3.515, 3.927, 16.193], [7.334, 10.387, 23.817], [3.798, 0.619, 20.166], [7.236, 3.268, 16.575], [9.086, 5.098, 21.857], [7.525, 0.239, 15.453], [2.085, 10.347, 21.86], [5.584, 5.098, 21.858], [5.584, 2.373, 22.054], [7.371, 0.992, 20.223], [5.584, 3.845, 23.441], [7.333, 6.509, 22.341], [4.686, 1.71, 15.767], [7.318, 3.665, 19.878], [0.43, 4.058, 20.026], [2.084, 2.373, 22.052], [5.622, 1.004, 18.208], [3.834, 2.697, 23.867], [3.834, 1.258, 22.342], [5.642, 4.963, 19.736], [7.334, 7.946, 23.868], [2.083, 5.098, 21.858], [2.084, 9.094, 23.442], [2.932, 3.31, 19.022], [7.445, 8.968, 19.745], [0.333, 6.508, 22.34], [5.585, 9.095, 23.443], [0.332, 1.258, 22.341], [2.084, 7.625, 22.05], [3.834, 10.388, 23.818], [7.655, 5.606, 15.73], [5.092, 8.568, 18.742], [1.9, 10.489, 19.688], [4.505, 6.33, 15.811], [7.333, 1.259, 22.343], [3.833, 6.509, 22.34], [5.658, 10.201, 19.726], [5.599, 4.598, 16.229], [8.552, 0.523, 17.971], [7.077, 8.061, 16.535], [3.513, 2.819, 14.03], [6.911, 8.051, 12.246], [0.848, 2.393, 12.275], [3.896, 2.184, 17.678], [4.26, 9.409, 16.072], [9.531, 8.457, 18.225], [2.139, 5.2, 13.841], [5.601, 0.045, 14.948], [0.119, 10.208, 15.913], [10.45, 0.908, 13.667], [9.205, 3.229, 18.184], [8.459, 5.353, 11.884], [9.062, 3.542, 14.512], [7.635, 4.266, 13.395], [8.583, 1.899, 9.718], [0.434, 5.929, 11.742], [2.244, 7.806, 15.949], [6.37, 9.445, 13.394], [9.144, 4.326, 16.472], [9.05, 8.012, 15.099]]}, "structure_after_r2SCAN": {"cell_angstrom": [10.5, 10.5, 29.0], "elements": "O Si Si O O O Si O O O O Si O Si Si O Si Si O O O Si Si O O O O O O O O O Si O O O Si Si O O O Si O O O O Si O Si O Si O O O O Si O O Si Si O O Si Si O O Si O Si O O O Hf O O Hf O O Hf O O O Hf Hf Hf O O Hf O O Hf O O Hf O O O Hf O O O O O O Hf Hf O O O O O O O O O O O Hf Hf O O O O O O Hf Hf O O Hf O O Hf Hf Hf O O O O Hf O Hf Hf Hf Zr O O Nd Zr O Zr O O O Zr O Nd O O O Zr O O O O Zr O", "tags": "11011110011110101111101110110111100101000000001100000110011111001001000012212211222112212211122211111112211121121222122111212212221122222111122111111111111111111111111", "positions_angstrom": [[1.51, 2.513, 9.498], [1.79, 8.07, 9.265], [0.545, 3.571, 8.731], [2.62, 4.225, 11.252], [10.261, 4.326, 9.91], [7.514, 2.716, 11.953], [4.16, 0.365, 11.808], [4.433, 6.752, 5.144], [5.133, 9.379, 5.64], [7.338, 10.126, 9.544], [4.845, 5.472, 9.369], [9.682, 5.59, 10.746], [2.225, 0.902, 14.474], [8.955, 9.348, 6.78], [3.688, 8.176, 11.362], [5.259, 4.156, 5.2], [2.027, 5.534, 12.089], [0.534, 7.923, 18.751], [8.829, 5.725, 17.785], [4.948, 10.343, 10.498], [0.394, 0.939, 19.798], [8.358, 6.497, 8.034], [10.216, 9.083, 11.36], [4.956, 1.052, 13.042], [3.205, 1.622, 11.357], [4.256, 7.725, 7.581], [8.992, 6.511, 9.546], [5.761, 3.997, 14.024], [6.817, 6.023, 7.958], [5.202, 7.701, 11.098], [6.913, 6.758, 13.581], [2.889, 6.887, 11.913], [5.905, 0.398, 9.346], [9.848, 2.943, 7.757], [9.446, 10.3, 7.994], [0.434, 9.598, 12.68], [4.066, 5.213, 5.578], [2.004, 2.703, 11.036], [5.896, 3.523, 7.61], [5.955, 1.586, 5.685], [10.474, 4.151, 5.467], [6.244, 3.152, 6.064], [1.408, 8.662, 7.818], [2.59, 8.597, 5.577], [10.284, 9.016, 5.855], [8.441, 7.936, 7.354], [7.347, 2.688, 10.358], [8.821, 8.326, 11.619], [6.064, 0.06, 6.298], [7.864, 3.404, 5.878], [1.165, 8.214, 6.284], [2.559, 4.74, 5.13], [1.379, 4.453, 7.634], [6.013, 1.939, 9.822], [3.538, 9.466, 12.379], [1.242, 4.994, 6.082], [0.971, 6.608, 6.113], [2.405, 6.556, 9.052], [7.725, 7.065, 14.951], [8.826, 0.327, 9.395], [3.017, 8.791, 10.003], [7.151, 4.196, 9.799], [9.262, 3.897, 6.542], [3.867, 6.323, 8.371], [9.826, 10.483, 10.59], [5.434, 0.229, 7.798], [4.122, 8.143, 5.983], [0.541, 8.196, 10.261], [6.134, 4.733, 8.672], [9.126, 5.378, 7.184], [7.634, 10.082, 6.141], [3.843, 5.244, 7.177], [2.215, 9.865, 15.734], [5.687, 7.502, 21.729], [5.686, 10.225, 21.536], [8.938, 9.499, 16.092], [9.186, 7.501, 21.728], [7.438, 5.015, 23.49], [2.342, 5.648, 15.602], [0.626, 4.858, 16.1], [9.189, 10.224, 21.536], [0.436, 2.574, 23.54], [9.186, 3.722, 23.117], [9.239, 4.543, 19.411], [7.421, 2.175, 18.027], [3.936, 5.016, 23.49], [9.185, 2.251, 21.728], [4.127, 7.553, 16.947], [3.936, 7.824, 23.542], [7.436, 2.574, 23.546], [9.156, 10.134, 19.442], [1.905, 8.618, 18.131], [2.5, 0.537, 17.423], [9.188, 8.971, 23.119], [0.437, 7.823, 23.542], [0.437, 10.266, 23.493], [2.803, 6.045, 17.614], [2.216, 4.912, 19.288], [5.898, 5.966, 17.734], [5.486, 3.403, 17.966], [7.357, 6.116, 19.913], [0.372, 8.988, 19.968], [0.547, 6.47, 19.467], [0.436, 5.016, 23.49], [2.187, 3.721, 23.117], [7.476, 7.218, 18.202], [4.003, 5.793, 19.955], [3.549, 3.855, 15.967], [7.436, 10.264, 23.493], [3.902, 0.549, 19.817], [7.312, 3.195, 16.305], [9.188, 4.975, 21.533], [7.695, 0.18, 15.139], [2.187, 10.224, 21.536], [5.687, 4.976, 21.534], [5.687, 2.25, 21.73], [7.475, 0.872, 19.904], [5.687, 3.722, 23.117], [7.436, 6.386, 22.017], [4.812, 1.738, 15.559], [7.425, 3.543, 19.582], [0.53, 3.953, 19.733], [2.187, 2.25, 21.728], [5.757, 0.829, 17.859], [3.937, 2.574, 23.543], [3.936, 1.135, 22.018], [5.74, 4.831, 19.431], [7.437, 7.823, 23.544], [2.186, 4.975, 21.534], [2.187, 8.971, 23.118], [3.017, 3.236, 18.721], [7.537, 8.85, 19.412], [0.436, 6.386, 22.016], [5.688, 8.972, 23.119], [0.435, 1.135, 22.017], [2.186, 7.502, 21.726], [3.936, 10.265, 23.494], [7.779, 5.473, 15.359], [5.144, 8.451, 18.464], [1.992, 10.369, 19.369], [4.582, 6.233, 15.55], [7.436, 1.136, 22.019], [3.936, 6.386, 22.016], [5.76, 10.072, 19.406], [5.616, 4.459, 15.99], [8.653, 0.402, 17.659], [7.112, 7.938, 16.256], [3.569, 2.798, 13.826], [6.919, 8.028, 12.05], [0.988, 2.505, 12.243], [3.978, 2.035, 17.443], [4.333, 9.395, 15.806], [9.64, 8.34, 17.901], [2.257, 5.052, 13.636], [5.725, 0.039, 14.761], [0.2, 10.157, 15.633], [10.492, 1.078, 13.611], [9.314, 3.101, 17.89], [8.528, 5.344, 11.851], [9.176, 3.344, 14.301], [7.692, 4.211, 13.287], [8.552, 1.903, 9.62], [0.509, 5.925, 11.667], [2.342, 7.741, 15.646], [6.342, 9.397, 13.207], [9.25, 4.22, 16.208], [9.093, 7.88, 14.816]]}, "notes_on_the_results": {"known_limit": "Where our DFT code holds a lanthanide's 4f shell in the core, it uses pslibrary's PAW files with an added f projector. That projector was set by agreement with VASP, so a repeat in VASP isn't wholly independent. "}, "run_times": ["melt and quench of 2 cells with the learned potential PET-MAD, 64 runs (167 atoms): 2,151 to 5,577 s each on 4 vCPUs (AMD EPYC, Intel Xeon).", "r²SCAN relaxation in our DFT code, 128 runs (167 atoms): 138 to 775 s each on 16 vCPUs (AMD EPYC, Intel Xeon).", "HSE06 single point in our DFT code, 4 runs (167 atoms): 468 to 963 s each on 16 vCPUs (AMD EPYC, Intel Xeon)."]}